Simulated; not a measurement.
{"series": "Ru adatoms at steps of Ni", "what_changes": "the step", "about": "These values are gathered from the members' own records, and the series may have further members that aren't given here. A pair of members is compared in the methods that have both. The methods disagree on it if two put it in opposite orders, each by more than any stated margin, and it's otherwise too close to tell if one is within that margin. Signs are counted likewise. A percentage is null where the mean size is within the margin. Agreement between methods doesn't show that they're right.", "quantities": [{"quantity": "barrier for hopping along the step's foot, in eV", "methods_and_checks": ["Plane-wave PAW in the DFT code. Sites and paths were searched on a learned potential that was corrected to each member's first method, and were converged in every semilocal one, while any hybrid's values are single points. The steps lie only four to six rows apart, and wider terraces weren't tried. That, the slab's thinness and its k-mesh can each move a small value by a large part of itself. A barrier for hopping is the highest saddle on the lowest route that was found from the adatom's lowest site to a copy of it, less that site's energy. Against 5 measured barriers along steps, r²SCAN+rVV10's median error is 35% (0.27 eV), and against 10 measured Ehrlich–Schwoebel barriers it is 0.15 eV (120% of their mean size), with 0.68 eV the worst. PBEsol's are 39% and 136%, and RPBE's 30% and 98%. Always guessing the median measured value would err by 18% and 0.05 eV (44%), so both miss our marks. It was noticed afterwards that one measured descent probably counts from a trap at the step's brink. Counted so, r²SCAN+rVV10's median error falls to 0.10 eV (85%), which still misses. Real steps have kinks, at which descent can be easier."], "members": [{"member": "a B step (with a triangular microfacet) of Ni(111)", "note": "Its own record lists a doubt, and the adatom is only metastable on the surface.", "RPBE": 0.44, "r²SCAN+rVV10": 0.486}, {"member": "a close-packed step of Ni(100)", "note": "Its own record lists a doubt, and the adatom is only metastable on the surface.", "RPBE": 0.442, "r²SCAN+rVV10": 0.489}, {"member": "an A step (with a square microfacet) of Ni(111)", "RPBE": 0.451, "r²SCAN+rVV10": 0.419}], "agreement": {"margin": 0.02, "r²SCAN+rVV10 against RPBE": {"on_each_member's_sign": {"agree": 3, "disagree": 0}, "on_each_pair's_order": {"agree": 0, "disagree": 0, "too_close_to_tell": 3}, "mean_difference": 0.0203, "mean_absolute_difference_as_percent_of_the_mean_size": 9.4, "mean_absolute_difference_in_changes_between_members_as_percent_of_their_mean_size": null}}}, {"quantity": "Ehrlich–Schwoebel barrier, by a hop, in eV", "methods_and_checks": ["Plane-wave PAW in the DFT code. Sites and paths were searched on a learned potential that was corrected to each member's first method, and were converged in every semilocal one, while any hybrid's values are single points. The steps lie only four to six rows apart, and wider terraces weren't tried. That, the slab's thinness and its k-mesh can each move a small value by a large part of itself. An Ehrlich–Schwoebel barrier is the descent's saddle less that of the terrace's hop. Against 5 measured barriers along steps, r²SCAN+rVV10's median error is 35% (0.27 eV), and against 10 measured Ehrlich–Schwoebel barriers it is 0.15 eV (120% of their mean size), with 0.68 eV the worst. PBEsol's are 39% and 136%, and RPBE's 30% and 98%. Always guessing the median measured value would err by 18% and 0.05 eV (44%), so both miss our marks. It was noticed afterwards that one measured descent probably counts from a trap at the step's brink. Counted so, r²SCAN+rVV10's median error falls to 0.10 eV (85%), which still misses. Real steps have kinks, at which descent can be easier."], "members": [{"member": "a B step (with a triangular microfacet) of Ni(111)", "note": "Its own record lists a doubt, and the adatom is only metastable on the surface.", "RPBE": 0.704}, {"member": "a close-packed step of Ni(100)", "note": "Its own record lists a doubt, and the adatom is only metastable on the surface.", "RPBE": 0.457, "r²SCAN+rVV10": 0.805}, {"member": "an A step (with a square microfacet) of Ni(111)", "RPBE": 0.654, "r²SCAN+rVV10": 0.778}]}, {"quantity": "Ehrlich–Schwoebel barrier, by exchange, in eV", "methods_and_checks": ["Plane-wave PAW in the DFT code. Sites and paths were searched on a learned potential that was corrected to each member's first method, and were converged in every semilocal one, while any hybrid's values are single points. The steps lie only four to six rows apart, and wider terraces weren't tried. That, the slab's thinness and its k-mesh can each move a small value by a large part of itself. An Ehrlich–Schwoebel barrier is the descent's saddle less that of the terrace's hop. Against 5 measured barriers along steps, r²SCAN+rVV10's median error is 35% (0.27 eV), and against 10 measured Ehrlich–Schwoebel barriers it is 0.15 eV (120% of their mean size), with 0.68 eV the worst. PBEsol's are 39% and 136%, and RPBE's 30% and 98%. Always guessing the median measured value would err by 18% and 0.05 eV (44%), so both miss our marks. It was noticed afterwards that one measured descent probably counts from a trap at the step's brink. Counted so, r²SCAN+rVV10's median error falls to 0.10 eV (85%), which still misses. Real steps have kinks, at which descent can be easier."], "members": [{"member": "a B step (with a triangular microfacet) of Ni(111)", "note": "Its own record lists a doubt, and the adatom is only metastable on the surface.", "RPBE": 0.075}, {"member": "a close-packed step of Ni(100)", "note": "Its own record lists a doubt, and the adatom is only metastable on the surface.", "RPBE": -0.131, "r²SCAN+rVV10": 0.093}, {"member": "an A step (with a square microfacet) of Ni(111)", "RPBE": 0.083, "r²SCAN+rVV10": 0.209}]}, {"quantity": "energy at the step's foot, from the terrace, in eV", "methods_and_checks": ["Plane-wave PAW in the DFT code. Sites and paths were searched on a learned potential that was corrected to each member's first method, and were converged in every semilocal one, while any hybrid's values are single points. The steps lie only four to six rows apart, and wider terraces weren't tried. That, the slab's thinness and its k-mesh can each move a small value by a large part of itself. It is negative where the step's foot binds the adatom more strongly than the terrace does. It wasn't checked against measurements."], "members": [{"member": "a B step (with a triangular microfacet) of Ni(111)", "note": "Its own record lists a doubt, and the adatom is only metastable on the surface.", "RPBE": -0.903, "r²SCAN+rVV10": -1.055}, {"member": "a close-packed step of Ni(100)", "note": "Its own record lists a doubt, and the adatom is only metastable on the surface.", "RPBE": -0.368, "r²SCAN+rVV10": -0.377}, {"member": "an A step (with a square microfacet) of Ni(111)", "RPBE": -1.041, "r²SCAN+rVV10": -1.139}], "agreement": {"margin": 0.02, "r²SCAN+rVV10 against RPBE": {"on_each_member's_sign": {"agree": 3, "disagree": 0}, "on_each_pair's_order": {"agree": 3, "disagree": 0}, "mean_difference": -0.0863, "mean_absolute_difference_as_percent_of_the_mean_size": 11.2, "mean_absolute_difference_in_changes_between_members_as_percent_of_their_mean_size": 21.2}}}, {"quantity": "adsorption energy at the step's foot, in eV", "methods_and_checks": ["Plane-wave PAW in the DFT code. Sites and paths were searched on a learned potential that was corrected to each member's first method, and were converged in every semilocal one, while any hybrid's values are single points. The steps lie only four to six rows apart, and wider terraces weren't tried. That, the slab's thinness and its k-mesh can each move a small value by a large part of itself. An adsorption energy is from the clean slab and the free atom, and is negative where the atom binds. Against 26 measured adsorption energies of metal atoms, nearly all on metals, r²SCAN+rVV10's median error is 26% (0.53 eV; always guessing the measured median gives 15%), and it binds too strongly in 21. That misses our mark of 10%."], "members": [{"member": "a B step (with a triangular microfacet) of Ni(111)", "note": "Its own record lists a doubt, and the adatom is only metastable on the surface.", "RPBE": -4.794, "r²SCAN+rVV10": -5.538}, {"member": "a close-packed step of Ni(100)", "note": "Its own record lists a doubt, and the adatom is only metastable on the surface.", "RPBE": -4.927, "r²SCAN+rVV10": -5.705}, {"member": "an A step (with a square microfacet) of Ni(111)", "RPBE": -4.932, "r²SCAN+rVV10": -5.691}], "agreement": {"margin": 0.02, "r²SCAN+rVV10 against RPBE": {"on_each_member's_sign": {"agree": 3, "disagree": 0}, "on_each_pair's_order": {"agree": 2, "disagree": 0, "too_close_to_tell": 1}, "mean_difference": -0.76, "mean_absolute_difference_as_percent_of_the_mean_size": 15.6, "mean_absolute_difference_in_changes_between_members_as_percent_of_their_mean_size": 24.6}}}]}